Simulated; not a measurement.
{"formula": "CdZn3Se4", "space_group": "P-43m", "property": "point defect", "of": {"defect": "Cd vacancy"}, "method": {"name": "r²SCAN supercell at one k-point, searched from several starting structures in PBEsol, corrected for its size, and set against HSE06's band edges", "program": "VASP 6.6.1, with our DFT code for the band edges and the permittivity, and pydefect 0.10.1 for the correction", "known_error": "This sort of defect wasn't checked systematically, but donors' levels deeper than 0.1 eV were 0.4 eV from measured ones on average, and anion vacancies' 0.6 eV, and localised holes were up to 0.8 eV too deep; formation energies were 0.5 eV off for Schottky and Frenkel pairs, nearly all in halides, and a like calculation of neutral oxygen vacancies was 0.8 eV off."}, "notes": ["The remaining notes are on the crystal's structure and ground state.", "The gap in r²SCAN is typically 20 to 30% too narrow, by our tests."], "caution": "Some of these results are doubtful; see the notes after them.", "structure": {"cell": {"a": 5.783}, "sites": [["Cd", "1a", 0, 0, 0], ["Zn", "3c", 0, 0.5, 0.5], ["Se", "4e", 0.2615, 0.2615, 0.2615]], "relaxed_in": "r²SCAN", "starting_structure": "a calculated one from the Materials Project"}, "values": {"host_band_gap_eV": 2.1, "stable_charges": [2, 0, -1, -2], "further_charges_may_be_stable": true, "transition_levels": [{"charges": "+2/0", "above_valence_band_eV": 0.28, "below_conduction_band_eV": 1.82}, {"charges": "0/-1", "above_valence_band_eV": null, "below_conduction_band_eV": null}, {"charges": "-1/-2", "above_valence_band_eV": 1.01, "below_conduction_band_eV": 1.08, "kind": "hole localised at the defect"}], "formation_energy_with_fermi_level_at_valence_band_top_eV": {"+2": 1.53, "0": 2.09, "-1": 2.4, "-2": 3.41}, "formation_energy_with_fermi_level_in_mid_gap_eV": 1.32, "growth_for_these_energies": {"favours_the_defect": "most", "chemical_potentials_from_elements_at_0_K_eV": {"Cd": -1.53}, "in_equilibrium_with": ["the phases into which the crystal would decompose, in its place", "elemental Se", "solid CdSe from the Materials Project"]}, "opposite_growth": {"chemical_potentials_from_elements_at_0_K_eV": {"Cd": 0.0}, "in_equilibrium_with": ["the phases into which the crystal would decompose, in its place", "elemental Cd"], "adds_to_formation_energy_eV": 1.53}, "unpaired_electrons": {"+2": 0, "0": 0, "-1": 1, "-2": 0}, "capture_of_a_carrier": {"charge_before": -1, "captures": "electron", "zero_phonon_line_eV": 1.08, "relaxation_energy_eV": 0.47, "mean_phonon_energy_meV": 17, "huang_rhys_factor": 27.5, "classical_barrier_to_nonradiative_capture_eV": 0.21, "emission_peak_if_radiative_eV": 0.62, "emission_width_at_300_K_eV": 0.37}}, "ground_state": {"method": "r²SCAN", "program": "our DFT code", "energy_above_hull_meV_per_atom": 14, "magnetic_order": "none"}, "notes_on_the_results": {"notes": ["Charges from +4 to −2 were calculated, in a supercell of 48 atoms whose images lie 10.0 Å apart. There, at one mean-value k-point, away from Γ, VASP relaxed 29 defect structures with PBEsol, and then, with r²SCAN, the best at each charge that the defect held. A relaxation stops, often at its first step in the second functional, once it is predicted to gain under 4 meV more in the first or 8 meV in the second, and that gain is counted. One that runs out of steps may have up to 50 meV left. The size correction (after Kumagai and Oba) uses a static permittivity of 9.7.", "Aligned by the mean electrostatic potential, HSE06's valence-band top lies 0.32 eV below r²SCAN's, and its conduction-band bottom 0.21 eV above r²SCAN's, whose gap is 1.57 eV with the supercell's settings. Unless it is said below, a deep level stays put while those edges move, so its depth changes by that edge's shift.", "The level (+2/0) takes more than one electron at once, and there the charge +1 lies at most 0.28 eV higher (which is what a free hole adds to the charge of 0), so the size of any negative U isn't known. The level (0/−1) isn't settled, since if the localised hole comes out too deep, it comes out too near the valence band. The crossing (0/−2) doesn't depend on that, and lies 0.66 eV above the valence-band top. At the level (−1/−2) the hole is localised on a single Se (one with 3 Zn neighbours). Its energy is taken from the orbital that it empties, in the distorted cell with that orbital filled, since r²SCAN would spread it out, and moves with the valence-band top from r²SCAN to HSE06.", "At a charge of −2, its 4 nearest Se (at first 2.62 Å away) move about 0.25 Å inwards. At a charge of 0, one Se atom nearby moves 1.0 Å towards the site, and then has 1 Se at 2.43 Å and 2 Zn at 2.51 Å, while one other Se atom moves 0.9 Å towards the site. At a charge of +2, one Se atom nearby moves 3.2 Å, into the empty site, and then has 3 Se at 2.57 Å. At a charge of −1 the defect has the localised hole. 64% of its orbital is on one Se. The Se's 3 bonds to Zn, of 2.42 Å, lengthen by 0.09 Å. The Se moves 0.33 Å relative to those neighbours.", "These energies put the crystal 14 meV per atom above its competing phases of other formulas, which is within the functional's error, so it is taken as level with them, which narrows the chemical potentials' range or fixes them.", "At a charge of −1 the defect can capture an electron from the conduction-band bottom, which frees 1.08 eV. The atoms then move, by 4.6 amu^½ Å in mass-weighted distance, and give 0.47 eV to phonons, so the emission peaks at 0.62 eV. Of that relaxation, 0.12 eV is the correction for the cell's size, mostly for the ions' polarisation beyond it. The motion and its forces are only those within the cell. By the forces that set off that motion, the phonons' mean energy is 17 meV, and so the Huang–Rhys factor is 28. That makes the band 0.21 eV wide at half its height in the cold, and 0.37 eV at 300 K. The two states' parabolas cross 0.21 eV up, which is the classical barrier to capture without light. Any error in HSE06's gap passes into these energies. Stiff modes rule the phonons' mean energy, so the Huang–Rhys factor is a lower bound. In our tests in GaN, this method's emission peaks were 0.15 to 0.9 eV too low.", "At a charge of 0 or above, the vacancy's holes can bond the anions around it in many ways. So further starting structures brought those anions together, or moved one towards the empty site. The most promising new structures, if any, were also relaxed in r²SCAN, and count where it finds them clearly lower. A still lower one isn't ruled out. That near the valence-band top, and at so high a charge, (+2/0) may not lie in the gap at all, given the error of the correction for the cell's size.", "These numbers aren't settled, and are only for information. Counted from the valence-band top, the runs put the level (0/−1) at 0.31 eV.", "With the Fermi level less than 0.39 eV below the conduction-band bottom its energy is below zero, so it would form until it had pushed the Fermi level back.", "The level (+2/0) lies inside r²SCAN's own valence band, and would leave the gap if it moved with that edge to HSE06's. At a charge of +2 it has in effect become Se on Cd's site beside a vacancy of Se. No barrier to that change was calculated, so a plain vacancy may persist, with other levels. Only the nearest neighbours are listed, so longer bonds may be left out.", "The remaining notes are on the crystal's structure and ground state.", "Learned potentials relaxed some other structures of this formula and put them higher, and DFT didn't calculate them, so one may still be lower."]}, "run_times": {"this_property": ["Our DFT code, r²SCAN single point (8 atoms, 54 k-points): 6 s on 4 vCPUs (Intel Xeon).", "Our DFT code, HSE06 single point (8 atoms, 54 k-points): 16 s on 16 vCPUs (Intel Xeon).", "Our DFT code, r²SCAN single point with band energies (8 atoms, 5×5×5 k-mesh, bands at 4 k-points): 6 s on 4 vCPUs (Intel Xeon).", "Our DFT code, r²SCAN DFPT Γ-point phonons, permittivity and Born charges with their ground state (8 atoms, 5×5×5 k-mesh, 7×7×7 k-mesh for the density and further k-points of its own for the field's response): 54 s on 16 vCPUs (Intel Xeon).", "pydefect, finite-size charge corrections, 37 runs: 2 to 5 s each on 4 vCPUs (AMD EPYC), summing to 96 s.", "Its runs, timed or not, include those on the perfect crystal, and any on an element, but not those behind its hull of competing phases."]}}